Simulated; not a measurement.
{"formula": "Ni2NbSn", "space_group": "Fm-3m", "property": "phonon-limited electrical resistivity", "method": {"name": "An attempt at harmonic phonons and their coupling to the electrons by linear response in r²SCAN, without spin–orbit coupling", "program": "dft", "known_error": "In our tests, several metals that have been made had an imaginary phonon in PBEsol, and of the 48 that didn't, three had one in r²SCAN."}, "notes": ["The remaining notes are on the crystal's structure and ground state.", "A real form can lie above another if it is made at high pressure or temperature. DFT can also misrank two forms, as r²SCAN puts rutile above anatase, and hcp Co above bcc."], "values": {"resistivity_300K_microohm_cm": null}, "structure": {"cell": {"a": 6.149}, "sites": [["Ni", "8c", 0.25, 0.25, 0.25], ["Nb", "4a", 0, 0, 0], ["Sn", "4b", 0.5, 0.5, 0.5]], "relaxed_in": "r²SCAN", "starting_structure": "a measured one from the Crystallography Open Database"}, "ground_state": {"method": "r²SCAN", "program": "dft", "energy_above_hull_meV_per_atom": 88, "magnetic_order": "none"}, "notes_on_the_results": {"notes": ["No value is given. In r²SCAN it has an imaginary harmonic phonon, of 6.6i meV at q = (1, 0, 0) in the reciprocal axes of the cell that is given. The crystal may distort, or be held by its atoms' own motion, or the functional may be wrong. Over the two modes of that frequency, Ni has 85% of the atoms' mean square displacement and Sn 14%. Of the mean square motion between Ni and its nearest neighbours (Nb and Sn), 13% is along the bonds and the rest across them. There were 2 runs, in which the phonons' mesh, the k-points and the Fermi surface's mesh stood for supercells of the following widths. At 13, 39 and 96 Å, some phonons came out imaginary between the calculated wavevectors. At 17, 35 and 113 Å, a calculated phonon was imaginary, at 6.6i meV.", "The remaining notes are on the crystal's structure and ground state.", "Another structure of this formula, one from Alexandria in space group P6_3/mmc, lies 47 meV per atom below the crystal."]}, "run_times": {"this_property": ["r²SCAN single point (4 atoms, 6×6×6 k-mesh): 3 s on 4 vCPUs (AMD EPYC 9R45).", "r²SCAN relaxation (4 atoms, 9×9×9 k-mesh, 2 steps): 4 s on 4 vCPUs (Intel Xeon 6975P-C).", "r²SCAN relaxation (4 atoms, 15×15×15 k-mesh, 2 steps): 3 s on one H100 GPU.", "r²SCAN DFPT electron–phonon coupling with its ground state, Boltzmann resistivity and Eliashberg equations, completed despite an imaginary phonon (4 atoms, 9×9×9 k-mesh, 3×3×3 q-mesh, 22×22×22 fine k- and q-mesh): 6.8 min on 16 vCPUs (AMD EPYC).", "r²SCAN DFPT electron–phonon coupling with its ground state, Boltzmann resistivity and Eliashberg equations, stopped early after an imaginary phonon (4 atoms, 8×8×8 k-mesh, 4×4×4 q-mesh): 46 s on 16 vCPUs (AMD EPYC).", "Together these used 2.0 vCPU-hours and 3 s of an H100."]}}